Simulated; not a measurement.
{"pair": "Ag–Ba", "atomic_numbers": [47, 56], "series": ["Short-range repulsion between Ag and another atom", "Short-range repulsion between Ba and another atom"], "about": "The energy of two neutral atoms as they're pushed together, over that of the separate atoms in the same method. It sets how an ion scatters and slows in plasma etching, sputtering and implantation. Each value is that of the lowest electronic state found with the nuclei at rest. A real collision can be too fast to stay in that state, and can eject electrons, and in a solid the neighbours change the last few eV.", "method": "All-electron calculations in PySCF, spin-unrestricted, with scalar relativity (spin-free X2C), Gaussian nuclei, density fitting and no spin–orbit coupling. The basis is Dyall's uncontracted all-electron triple-zeta one, to which we added even-tempered diffuse functions, and d and f functions in its gaps. It has no counterpoise correction. Of the functionals, r²SCAN is the main one, and only ωB97M-V has a term for dispersion.", "search": "At each distance r²SCAN searched the spins and the numbers of filled σ, π, δ and φ orbitals, in the like double-zeta basis, with real orbitals and the symmetry C2v. It moved one electron at a time, tried the neighbouring distances' configurations and orbitals, and tried opposite spins on the two atoms. The other methods ranked up to twelve of its configurations within 2 eV of its lowest, in that basis. Its own lowest few and each of theirs were then run in the triple-zeta basis, where each method gives its lowest. They all start from r²SCAN's orbitals, so they can miss a state that it puts higher or lacks, as where Hartree–Fock would part the two spins further, or slide into another of the same symmetry. No solution's stability was tested, so one may be a saddle point, and too high. For each free atom, up to eight within 2 eV were run in every method. A d-block atom was also run from every high-spin filling of its s and d orbitals, and of their hybrids. Under about 100 eV, Hartree–Fock then made a like search of its own for the pair, and gives the lower of its two results. MP2 and CCSD(T) weren't run on that search's states.", "correlated_methods": "CCSD(T) is unrestricted MP2 in the triple-zeta basis, plus the difference between CCSD(T) and MP2 in the double-zeta one, without its highest empty orbitals. For the pair it's the lowest over the configurations that are lowest in r²SCAN, ωB97M-V or MP2. A run with an amplitude over 0.6 has broken down, and isn't counted, for the pair or for an atom. CCSD(T) also needs the same Hartree–Fock determinant in both bases. So under 100 eV it isn't given where a jump in the difference between their MP2 correlation energies suggests otherwise, as at about 0.2% of points. MP2 and CCSD(T) correlate the outer 21 of the 103 electrons, and are given only at distances where a gap still lies between those and the rest. In MP2 tests of four heavy pairs that freeze shallow shells, that raised the repulsion by up to 4% at 20 to 110 eV, and by up to 16% at a few eV.", "formulas": "ZBL, Kr–C and Molière aren't calculations of this pair. They're the general screened Coulomb formulas that simulators of sputtering and implantation use, with the last two on Firsov's screening length, as in SDTrimSP's manual (Mutzke et al., report IPP 2019-02).", "numerical_checks": "A sample of 89 pairs was searched again, about twice as widely. Atoms with open d shells are the hardest to search, and there is one such atom in 39 of those pairs, and two in 14. Of the sample's 1845 distances, the second search was over 0.05 eV lower at 5 (at worst by 0.08 eV, for Mg–La at 2.2 Å, or 4% of its energy of 2.11 eV), and the first at 4 (at worst by 0.12 eV, for Br–Zr at 2 Å, or 7.1% of its energy of -1.67 eV). At 24 test geometries of 12 pairs, a much finer grid, exact integrals on the same density, and dropping fewer nearly dependent functions each moved r²SCAN's repulsion by at most 0.004 eV, and at most 0.7%.", "lab_check": "This sort of pair hasn't been checked against measurements, which we have only for pairs of noble gases. Pairs of noble gases missed our check against 26 curves of 14 pairs, which were fitted to the scattering of fast beams between 1954 and 1974, and mostly come from one review (Leonas, Sov. Phys. Usp. 15, 266 (1973)). At the middles of those curves, from 0.4 to 78 eV, r²SCAN's closest approach is off by a mean 5.4% (the mark was 5%, the signed mean is +3.7% and the worst 13%), CCSD(T)'s by 5.4% and the ZBL formula's by 9.7%. In its changes between pairs, of a mean 0.61 Å, r²SCAN is off by 21% (the mark was a third), with the right sign in 219 of the 222 over 0.1 Å.", "doubts": ["Some of these results are doubtful; see the notes after them."], "free_atoms_in_r²SCAN": {"Ag": {"spin": 1, "highest_filled_level_eV": -4.94}, "Ba": {"spin": 0, "highest_filled_level_eV": -3.21}}, "energies_eV": [{"distance_Å": 0.35, "r²SCAN": 9487.4, "LDA": 9462.8, "PBE0": 9482.6, "ωB97M-V": 9488.3, "Hartree–Fock": 9502.7, "ZBL": 9986.0, "Kr–C": 9172.7, "Molière": 10396.2}, {"distance_Å": 0.4, "r²SCAN": 6612.8, "LDA": 6593.0, "PBE0": 6610.4, "ωB97M-V": 6614.9, "Hartree–Fock": 6629.8, "ZBL": 6880.6, "Kr–C": 6273.3, "Molière": 7436.3}, {"distance_Å": 0.45, "r²SCAN": 4776.5, "LDA": 4757.9, "PBE0": 4774.9, "ωB97M-V": 4779.0, "Hartree–Fock": 4797.5, "MP2": 4791.2, "CCSD(T)": 4792.6, "ZBL": 4875.1, "Kr–C": 4405.8, "Molière": 5432.6}, {"distance_Å": 0.5, "r²SCAN": 3524.9, "LDA": 3508.5, "PBE0": 3524.0, "ωB97M-V": 3528.0, "Hartree–Fock": 3546.9, "MP2": 3539.3, "CCSD(T)": 3541.5, "ZBL": 3533.0, "Kr–C": 3163.1, "Molière": 4030.9}, {"distance_Å": 0.6, "r²SCAN": 1973.9, "LDA": 1961.2, "PBE0": 1974.3, "ωB97M-V": 1977.8, "Hartree–Fock": 1995.8, "MP2": 1986.4, "CCSD(T)": 1988.7, "ZBL": 1955.7, "Kr–C": 1718.2, "Molière": 2293.5}, {"distance_Å": 0.7, "r²SCAN": 1151.2, "LDA": 1141.3, "PBE0": 1151.7, "ωB97M-V": 1154.5, "Hartree–Fock": 1168.6, "MP2": 1160.0, "CCSD(T)": 1162.1, "ZBL": 1141.1, "Kr–C": 984.3, "Molière": 1345.5}, {"distance_Å": 0.8, "r²SCAN": 716.8, "LDA": 708.6, "PBE0": 717.6, "ωB97M-V": 720.0, "Hartree–Fock": 733.4, "MP2": 724.4, "CCSD(T)": 726.5, "ZBL": 692.5, "Kr–C": 585.8, "Molière": 806.5}, {"distance_Å": 0.9, "r²SCAN": 451.1, "LDA": 444.6, "PBE0": 451.5, "ωB97M-V": 453.3, "Hartree–Fock": 464.1, "MP2": 456.5, "CCSD(T)": 458.2, "ZBL": 433.5, "Kr–C": 358.5, "Molière": 491.2}, {"distance_Å": 1.0, "r²SCAN": 282.0, "LDA": 277.3, "PBE0": 282.6, "ωB97M-V": 284.1, "Hartree–Fock": 292.2, "MP2": 286.1, "CCSD(T)": 287.3, "ZBL": 278.5, "Kr–C": 224.0, "Molière": 302.9}, {"distance_Å": 1.1, "r²SCAN": 177.5, "LDA": 174.0, "PBE0": 178.1, "ωB97M-V": 179.2, "Hartree–Fock": 185.2, "MP2": 180.3, "CCSD(T)": 181.3, "ZBL": 183.1, "Kr–C": 142.1, "Molière": 188.7}, {"distance_Å": 1.2, "r²SCAN": 113.4, "LDA": 110.8, "PBE0": 114.0, "ωB97M-V": 114.8, "Hartree–Fock": 119.5, "MP2": 115.3, "CCSD(T)": 116.1, "ZBL": 122.8, "Kr–C": 91.2, "Molière": 118.5}, {"distance_Å": 1.3, "r²SCAN": 73.49, "LDA": 71.44, "PBE0": 74.14, "ωB97M-V": 74.78, "Hartree–Fock": 78.59, "MP2": 74.85, "CCSD(T)": 75.59, "ZBL": 83.92, "Kr–C": 59.08, "Molière": 74.99}, {"distance_Å": 1.4, "r²SCAN": 48.15, "LDA": 46.46, "PBE0": 48.79, "ωB97M-V": 49.33, "Hartree–Fock": 52.47, "MP2": 49.12, "CCSD(T)": 49.84, "ZBL": 58.32, "Kr–C": 38.55, "Molière": 47.72}, {"distance_Å": 1.5, "r²SCAN": 31.69, "LDA": 30.25, "PBE0": 32.33, "ωB97M-V": 32.81, "Hartree–Fock": 35.54, "MP2": 32.42, "CCSD(T)": 33.14, "ZBL": 41.15, "Kr–C": 25.31, "Molière": 30.52}, {"distance_Å": 1.6, "r²SCAN": 20.83, "LDA": 19.6, "PBE0": 21.48, "ωB97M-V": 21.92, "Hartree–Fock": 24.43, "MP2": 21.66, "CCSD(T)": 22.21, "ZBL": 29.44, "Kr–C": 16.7, "Molière": 19.61}, {"distance_Å": 1.8, "r²SCAN": 8.786, "LDA": 7.846, "PBE0": 9.45, "ωB97M-V": 9.862, "Hartree–Fock": 12.04, "MP2": 9.322, "CCSD(T)": 9.871, "ZBL": 15.62, "Kr–C": 7.361, "Molière": 8.184}, {"distance_Å": 2.0, "r²SCAN": 3.313, "LDA": 2.457, "PBE0": 3.906, "ωB97M-V": 4.298, "Hartree–Fock": 6.232, "MP2": 3.722, "CCSD(T)": 4.153, "ZBL": 8.616, "Kr–C": 3.287, "Molière": 3.459}, {"distance_Å": 2.2, "r²SCAN": 0.627, "LDA": -0.063, "PBE0": 1.195, "ωB97M-V": 1.562, "Hartree–Fock": 3.246, "MP2": 1.057, "CCSD(T)": 1.387, "ZBL": 4.896, "Kr–C": 1.483, "Molière": 1.477}, {"distance_Å": 2.4, "r²SCAN": -0.709, "LDA": -1.262, "PBE0": -0.184, "ωB97M-V": 0.142, "Hartree–Fock": 1.595, "MP2": -0.288, "CCSD(T)": -0.03, "ZBL": 2.846, "Kr–C": 0.675, "Molière": 0.636}, {"distance_Å": 2.6, "r²SCAN": -1.376, "LDA": -1.813, "PBE0": -0.9, "ωB97M-V": -0.622, "Hartree–Fock": 0.622, "MP2": -0.977, "CCSD(T)": -0.775, "ZBL": 1.682, "Kr–C": 0.309, "Molière": 0.276}], "closest_approach": {"about": "The turning point of a head-on collision with that energy in the centre-of-mass frame, by interpolating each method's energies.", "values": [{"energy_eV": 1, "distance_Å": {"r²SCAN": 2.162, "LDA": 2.097, "PBE0": 2.221, "ωB97M-V": 2.265, "Hartree–Fock": 2.506, "MP2": 2.206, "CCSD(T)": 2.243, "ZBL": 2.803, "Kr–C": 2.3, "Molière": 2.292}, "formulas'_errors_in_%_of_r²SCAN's_distance": {"ZBL": 29.6, "Kr–C": 6.4, "Molière": 6.0}, "of_the_methods_but_Hartree–Fock": {"spread_in_%_of_r²SCAN's_distance": 7.8, "against_ZBL": "all stop the atoms closer together"}}, {"energy_eV": 3, "distance_Å": {"r²SCAN": 2.017, "LDA": 1.971, "PBE0": 2.053, "ωB97M-V": 2.078, "Hartree–Fock": 2.223, "MP2": 2.042, "CCSD(T)": 2.067, "ZBL": 2.38, "Kr–C": 2.023, "Molière": 2.033}, "formulas'_errors_in_%_of_r²SCAN's_distance": {"ZBL": 18.0, "Kr–C": 0.3, "Molière": 0.8}, "of_the_methods_but_Hartree–Fock": {"spread_in_%_of_r²SCAN's_distance": 5.3, "against_ZBL": "all stop the atoms closer together"}}, {"energy_eV": 10, "distance_Å": {"r²SCAN": 1.771, "LDA": 1.749, "PBE0": 1.786, "ωB97M-V": 1.797, "Hartree–Fock": 1.855, "MP2": 1.784, "CCSD(T)": 1.797, "ZBL": 1.949, "Kr–C": 1.725, "Molière": 1.754}, "formulas'_errors_in_%_of_r²SCAN's_distance": {"ZBL": 10.1, "Kr–C": -2.6, "Molière": -1.0}, "of_the_methods_but_Hartree–Fock": {"spread_in_%_of_r²SCAN's_distance": 2.7, "against_ZBL": "all stop the atoms closer together"}}, {"energy_eV": 30, "distance_Å": {"r²SCAN": 1.513, "LDA": 1.502, "PBE0": 1.518, "ωB97M-V": 1.522, "Hartree–Fock": 1.545, "MP2": 1.519, "CCSD(T)": 1.525, "ZBL": 1.594, "Kr–C": 1.459, "Molière": 1.504}, "formulas'_errors_in_%_of_r²SCAN's_distance": {"ZBL": 5.4, "Kr–C": -3.5, "Molière": -0.6}, "of_the_methods_but_Hartree–Fock": {"spread_in_%_of_r²SCAN's_distance": 1.5, "against_ZBL": "all stop the atoms closer together"}}, {"energy_eV": 100, "distance_Å": {"r²SCAN": 1.229, "LDA": 1.223, "PBE0": 1.23, "ωB97M-V": 1.232, "Hartree–Fock": 1.242, "MP2": 1.233, "CCSD(T)": 1.234, "ZBL": 1.253, "Kr–C": 1.179, "Molière": 1.237}, "formulas'_errors_in_%_of_r²SCAN's_distance": {"ZBL": 2.0, "Kr–C": -4.0, "Molière": 0.7}, "of_the_methods_but_Hartree–Fock": {"spread_in_%_of_r²SCAN's_distance": 0.9, "against_ZBL": "all stop the atoms closer together"}}, {"energy_eV": 300, "distance_Å": {"r²SCAN": 0.987, "LDA": 0.983, "PBE0": 0.987, "ωB97M-V": 0.988, "Hartree–Fock": 0.994, "MP2": 0.99, "CCSD(T)": 0.991, "ZBL": 0.983, "Kr–C": 0.937, "Molière": 1.002}, "formulas'_errors_in_%_of_r²SCAN's_distance": {"ZBL": -0.4, "Kr–C": -5.0, "Molière": 1.5}, "of_the_methods_but_Hartree–Fock": {"spread_in_%_of_r²SCAN's_distance": 0.8, "against_ZBL": "all stop the atoms farther apart"}}, {"energy_eV": 1000, "distance_Å": {"r²SCAN": 0.729, "LDA": 0.727, "PBE0": 0.729, "ωB97M-V": 0.729, "Hartree–Fock": 0.732, "MP2": 0.731, "CCSD(T)": 0.731, "ZBL": 0.726, "Kr–C": 0.697, "Molière": 0.758}, "formulas'_errors_in_%_of_r²SCAN's_distance": {"ZBL": -0.4, "Kr–C": -4.4, "Molière": 4.0}, "of_the_methods_but_Hartree–Fock": {"spread_in_%_of_r²SCAN's_distance": 0.6, "against_ZBL": "all stop the atoms farther apart"}}, {"energy_eV": 3000, "distance_Å": {"r²SCAN": 0.527, "LDA": 0.526, "PBE0": 0.527, "ωB97M-V": 0.527, "Hartree–Fock": 0.528, "MP2": 0.528, "CCSD(T)": 0.528, "ZBL": 0.527, "Kr–C": 0.508, "Molière": 0.552}, "formulas'_errors_in_%_of_r²SCAN's_distance": {"ZBL": -0.1, "Kr–C": -3.6, "Molière": 4.7}, "of_the_methods_but_Hartree–Fock": {"spread_in_%_of_r²SCAN's_distance": 0.3, "against_ZBL": "they disagree on the sign"}}]}, "momentum_transfer_cross_section": {"about": "The classical scattering integral of 1 − cos θ over the impact area, at that energy in the centre-of-mass frame, by our own quadrature. A calculated curve counts only where it's positive, so the pair's attraction is left out. The nuclear stopping is the energy that the moving atom loses to one at rest, integrated over the impact area, and so is that area times half its loss in a head-on collision. It's for the elements' mean masses, and leaves out electronic stopping.", "values": [{"energy_eV": 100, "area_Å²": {"r²SCAN": 5.4, "LDA": 5.35, "PBE0": 5.41, "ωB97M-V": 5.43, "MP2": 5.43, "CCSD(T)": 5.45, "ZBL": 5.69, "Kr–C": 4.97, "Molière": 5.4}, "formulas'_errors_in_%_of_r²SCAN's_area": {"ZBL": 5.3, "Kr–C": -8.0, "Molière": -0.1}, "nuclear_stopping": {"Ag on Ba": {"energy_in_the_laboratory_eV": 179, "eV_Å²": {"r²SCAN": 475.0, "ZBL": 501.0}}, "Ba on Ag": {"energy_in_the_laboratory_eV": 227, "eV_Å²": {"r²SCAN": 605.0, "ZBL": 637.0}}}}, {"energy_eV": 300, "area_Å²": {"r²SCAN": 3.55, "LDA": 3.52, "PBE0": 3.55, "ωB97M-V": 3.56, "MP2": 3.57, "CCSD(T)": 3.57, "ZBL": 3.57, "Kr–C": 3.23, "Molière": 3.63}, "formulas'_errors_in_%_of_r²SCAN's_area": {"ZBL": 0.5, "Kr–C": -9.1, "Molière": 2.4}, "nuclear_stopping": {"Ag on Ba": {"energy_in_the_laboratory_eV": 536, "eV_Å²": {"r²SCAN": 936.0, "ZBL": 941.0}}, "Ba on Ag": {"energy_in_the_laboratory_eV": 682, "eV_Å²": {"r²SCAN": 1190.0, "ZBL": 1200.0}}}}, {"energy_eV": 1000, "area_Å²": {"r²SCAN": 2.05, "LDA": 2.04, "PBE0": 2.05, "ωB97M-V": 2.05, "MP2": 2.06, "CCSD(T)": 2.06, "ZBL": 2.01, "Kr–C": 1.85, "Molière": 2.16}, "formulas'_errors_in_%_of_r²SCAN's_area": {"ZBL": -2.1, "Kr–C": -9.8, "Molière": 5.5}, "nuclear_stopping": {"Ag on Ba": {"energy_in_the_laboratory_eV": 1785, "eV_Å²": {"r²SCAN": 1800.0, "ZBL": 1770.0}}, "Ba on Ag": {"energy_in_the_laboratory_eV": 2273, "eV_Å²": {"r²SCAN": 2300.0, "ZBL": 2250.0}}}}, {"energy_eV": 3000, "area_Å²": {"r²SCAN": 1.11, "LDA": 1.1, "PBE0": 1.11, "ωB97M-V": 1.11, "MP2": 1.11, "CCSD(T)": 1.11, "ZBL": 1.1, "Kr–C": 1.02, "Molière": 1.21}, "formulas'_errors_in_%_of_r²SCAN's_area": {"ZBL": -0.8, "Kr–C": -7.9, "Molière": 9.3}, "nuclear_stopping": {"Ag on Ba": {"energy_in_the_laboratory_eV": 5356, "eV_Å²": {"r²SCAN": 2920.0, "ZBL": 2900.0}}, "Ba on Ag": {"energy_in_the_laboratory_eV": 6819, "eV_Å²": {"r²SCAN": 3720.0, "ZBL": 3690.0}}}}]}, "electronic_states": {"about": "In r²SCAN. The screening is the energy as a share of the bare nuclei's repulsion. The spin is the excess of electrons with one spin over those with the other, or 2S. Where S² is well over S(S + 1), the determinant mixes several spin states, and its spin needn't be the true ground state's. Other methods' spins are given where their lowest configuration's differs. A dipole is positive if the second atom's end is. The next configuration's energy is over the lowest's, and is given only where one that was run lies within 1 eV. It has to differ in its numbers of σ, π, δ or φ electrons, or of doubly filled orbitals.", "values": [{"distance_Å": 0.35, "screening": 0.0876, "electrons": "38 σ, 41 π, 20 δ, 4 φ", "spin": 1, "S²": 0.76, "highest_filled_level_eV": -1.85, "dipole_D": 3.77, "next_configuration_eV": 0.81, "starts_tried": 7}, {"distance_Å": 0.4, "screening": 0.0698, "electrons": "38 σ, 41 π, 20 δ, 4 φ", "spin": 1, "S²": 0.76, "highest_filled_level_eV": -2.17, "dipole_D": 3.94, "starts_tried": 6}, {"distance_Å": 0.45, "screening": 0.0567, "electrons": "38 σ, 41 π, 20 δ, 4 φ", "spin": 1, "S²": 0.76, "highest_filled_level_eV": -4.02, "dipole_D": 2.89, "next_configuration_eV": 0.49, "starts_tried": 12}, {"distance_Å": 0.5, "screening": 0.0465, "electrons": "37 σ, 42 π, 20 δ, 4 φ", "S²": 3.76, "highest_filled_level_eV": -5.3, "dipole_D": -0.29, "next_configuration_eV": 0.86, "starts_tried": 15}, {"distance_Å": 0.6, "screening": 0.0312, "electrons": "39 σ, 42 π, 20 δ, 2 φ", "S²": 4.76, "highest_filled_level_eV": -4.55, "dipole_D": 0.19, "spin_in_other_methods": {"PBE0": 5, "ωB97M-V": 5, "Hartree–Fock": 5, "CCSD(T)": 5}, "next_configuration_eV": 0.52, "starts_tried": 34}, {"distance_Å": 0.7, "screening": 0.0213, "electrons": "39 σ, 45 π, 19 δ", "S²": 3.76, "highest_filled_level_eV": -3.81, "dipole_D": 1.49, "spin_in_other_methods": {"PBE0": 5, "ωB97M-V": 5, "Hartree–Fock": 5, "MP2": 5, "CCSD(T)": 5}, "next_configuration_eV": 0.08, "starts_tried": 25}, {"distance_Å": 0.8, "screening": 0.0151, "electrons": "41 σ, 45 π, 17 δ", "S²": 3.76, "highest_filled_level_eV": -2.96, "dipole_D": -1.78, "next_configuration_eV": 0.51, "starts_tried": 26}, {"distance_Å": 0.9, "screening": 0.0107, "electrons": "43 σ, 44 π, 16 δ", "spin": 1, "S²": 0.76, "highest_filled_level_eV": -2.21, "dipole_D": 2.35, "next_configuration_eV": 0.34, "starts_tried": 18}, {"distance_Å": 1.0, "screening": 0.00744, "electrons": "42 σ, 45 π, 16 δ", "spin": 1, "S²": 0.77, "highest_filled_level_eV": -2.07, "dipole_D": 2.73, "next_configuration_eV": 0.25, "starts_tried": 18}, {"distance_Å": 1.1, "screening": 0.00515, "electrons": "42 σ, 45 π, 16 δ", "spin": 1, "S²": 0.77, "highest_filled_level_eV": -2.31, "dipole_D": 4.66, "next_configuration_eV": 0.57, "starts_tried": 14}, {"distance_Å": 1.2, "screening": 0.00359, "electrons": "42 σ, 45 π, 16 δ", "spin": 1, "S²": 0.77, "highest_filled_level_eV": -2.46, "dipole_D": 5.87, "next_configuration_eV": 0.69, "starts_tried": 14}, {"distance_Å": 1.3, "screening": 0.00252, "electrons": "42 σ, 45 π, 16 δ", "spin": 1, "S²": 0.77, "highest_filled_level_eV": -2.53, "dipole_D": 6.64, "next_configuration_eV": 0.67, "starts_tried": 14}, {"distance_Å": 1.4, "screening": 0.00178, "electrons": "42 σ, 45 π, 16 δ", "spin": 1, "S²": 0.77, "highest_filled_level_eV": -2.54, "dipole_D": 7.11, "next_configuration_eV": 0.56, "starts_tried": 14}, {"distance_Å": 1.5, "screening": 0.00125, "electrons": "42 σ, 45 π, 16 δ", "spin": 1, "S²": 0.76, "highest_filled_level_eV": -2.51, "dipole_D": 7.36, "next_configuration_eV": 0.52, "starts_tried": 14}, {"distance_Å": 1.6, "screening": 0.000879, "electrons": "42 σ, 45 π, 16 δ", "spin": 1, "S²": 0.76, "highest_filled_level_eV": -2.46, "dipole_D": 7.45, "next_configuration_eV": 0.4, "starts_tried": 18}, {"distance_Å": 1.8, "screening": 0.000417, "electrons": "42 σ, 45 π, 16 δ", "spin": 1, "S²": 0.76, "highest_filled_level_eV": -2.32, "dipole_D": 7.44, "next_configuration_eV": 0.16, "starts_tried": 18}, {"distance_Å": 2.0, "screening": 0.000175, "electrons": "43 σ, 44 π, 16 δ", "spin": 1, "S²": 0.75, "highest_filled_level_eV": -2.79, "dipole_D": 2.12, "next_configuration_eV": 0.06, "starts_tried": 18}, {"distance_Å": 2.2, "screening": 3.64e-05, "electrons": "43 σ, 44 π, 16 δ", "spin": 1, "S²": 0.75, "highest_filled_level_eV": -2.82, "dipole_D": 2.33, "next_configuration_eV": 0.26, "starts_tried": 18}, {"distance_Å": 2.4, "screening": -4.49e-05, "electrons": "43 σ, 44 π, 16 δ", "spin": 1, "S²": 0.75, "highest_filled_level_eV": -2.86, "dipole_D": 2.6, "next_configuration_eV": 0.42, "starts_tried": 14}, {"distance_Å": 2.6, "screening": -9.44e-05, "electrons": "43 σ, 44 π, 16 δ", "spin": 1, "S²": 0.75, "highest_filled_level_eV": -2.92, "dipole_D": 2.97, "next_configuration_eV": 0.54, "starts_tried": 14}]}, "convergence_with_the_basis": [{"distance_Å": 0.5, "r²SCAN_eV": {"double_zeta": 3579.3, "triple_zeta": 3524.9, "quadruple_zeta": 3497.0}, "triple_over_quadruple_in_%": 0.8}, {"distance_Å": 1.0, "r²SCAN_eV": {"double_zeta": 289.4, "triple_zeta": 282.0, "quadruple_zeta": 280.7}, "triple_over_quadruple_in_%": 0.5}, {"distance_Å": 1.5, "r²SCAN_eV": {"double_zeta": 32.6, "triple_zeta": 31.69, "quadruple_zeta": 31.37}, "triple_over_quadruple_in_%": 1.0}, {"distance_Å": 2.0, "r²SCAN_eV": {"double_zeta": 3.492, "triple_zeta": 3.313, "quadruple_zeta": 3.258}, "triple_over_quadruple_in_%": 1.7}], "against_VASP": {"about": "How close VASP's PAW files can come. These are other runs than those above: r²SCAN without spin and with Fermi smearing of 0.3 eV, for the pair and its atoms, so that both codes treat spin and occupations alike. The values are free energies. VASP had its PBE-made files, a cubic box of 11 Å and the stated cutoff. Its error is against PySCF with all electrons, and includes those of its frozen cores, its overlapping spheres, its cutoff and its box, and that of PySCF's basis. The box's reached 3.5% in tests with Cs, at 3 eV. VASP's error is given as a percentage only where the all-electron repulsion is over 3 eV. A null is a run that didn't converge or finish, as VASP's may not where its spheres overlap far.", "values": [{"distance_Å": 1.1, "all_electrons_eV": 177.4, "VASP_eV": {"Ag and Ba_sv at 400 eV": 190.7, "Ag_pv and Ba_sv at 400 eV": 249.6, "Ag_sv_GW and Ba_sv_GW at 900 eV": 184.7}, "error_in_%": {"Ag and Ba_sv at 400 eV": 7.5, "Ag_pv and Ba_sv at 400 eV": 40.7, "Ag_sv_GW and Ba_sv_GW at 900 eV": 4.1}}, {"distance_Å": 1.2, "all_electrons_eV": 113.3, "VASP_eV": {"Ag and Ba_sv at 400 eV": 137.1, "Ag_pv and Ba_sv at 400 eV": 169.9, "Ag_sv_GW and Ba_sv_GW at 900 eV": 118.2}, "error_in_%": {"Ag and Ba_sv at 400 eV": 21.1, "Ag_pv and Ba_sv at 400 eV": 50.0, "Ag_sv_GW and Ba_sv_GW at 900 eV": 4.4}}, {"distance_Å": 1.3, "all_electrons_eV": 73.38, "VASP_eV": {"Ag and Ba_sv at 400 eV": 97.28, "Ag_pv and Ba_sv at 400 eV": 113.5, "Ag_sv_GW and Ba_sv_GW at 900 eV": 75.83}, "error_in_%": {"Ag and Ba_sv at 400 eV": 32.6, "Ag_pv and Ba_sv at 400 eV": 54.7, "Ag_sv_GW and Ba_sv_GW at 900 eV": 3.3}}, {"distance_Å": 1.4, "all_electrons_eV": 48.02, "VASP_eV": {"Ag and Ba_sv at 400 eV": 66.88, "Ag_pv and Ba_sv at 400 eV": 74.25, "Ag_sv_GW and Ba_sv_GW at 900 eV": 49.03}, "error_in_%": {"Ag and Ba_sv at 400 eV": 39.3, "Ag_pv and Ba_sv at 400 eV": 54.6, "Ag_sv_GW and Ba_sv_GW at 900 eV": 2.1}}, {"distance_Å": 1.5, "all_electrons_eV": 31.54, "VASP_eV": {"Ag and Ba_sv at 400 eV": 44.73, "Ag_pv and Ba_sv at 400 eV": 47.7, "Ag_sv_GW and Ba_sv_GW at 900 eV": 31.94}, "error_in_%": {"Ag and Ba_sv at 400 eV": 41.8, "Ag_pv and Ba_sv at 400 eV": 51.2, "Ag_sv_GW and Ba_sv_GW at 900 eV": 1.2}}, {"distance_Å": 1.6, "all_electrons_eV": 20.66, "VASP_eV": {"Ag and Ba_sv at 400 eV": 29.26, "Ag_pv and Ba_sv at 400 eV": 30.29, "Ag_sv_GW and Ba_sv_GW at 900 eV": 20.83}, "error_in_%": {"Ag and Ba_sv at 400 eV": 41.6, "Ag_pv and Ba_sv at 400 eV": 46.6, "Ag_sv_GW and Ba_sv_GW at 900 eV": 0.8}}, {"distance_Å": 1.8, "all_electrons_eV": 8.556, "VASP_eV": {"Ag and Ba_sv at 400 eV": 11.91, "Ag_pv and Ba_sv at 400 eV": 12.03, "Ag_sv_GW and Ba_sv_GW at 900 eV": 8.604}, "error_in_%": {"Ag and Ba_sv at 400 eV": 39.2, "Ag_pv and Ba_sv at 400 eV": 40.6, "Ag_sv_GW and Ba_sv_GW at 900 eV": 0.6}}, {"distance_Å": 2.0, "all_electrons_eV": 3.068, "VASP_eV": {"Ag and Ba_sv at 400 eV": 4.444, "Ag_pv and Ba_sv at 400 eV": 4.494, "Ag_sv_GW and Ba_sv_GW at 900 eV": 3.099}, "error_in_%": {"Ag and Ba_sv at 400 eV": 44.8, "Ag_pv and Ba_sv at 400 eV": 46.5, "Ag_sv_GW and Ba_sv_GW at 900 eV": 1.0}}, {"distance_Å": 2.2, "all_electrons_eV": 0.498, "VASP_eV": {"Ag and Ba_sv at 400 eV": 1.121, "Ag_pv and Ba_sv at 400 eV": 1.135, "Ag_sv_GW and Ba_sv_GW at 900 eV": 0.527}}, {"distance_Å": 2.4, "all_electrons_eV": -0.76, "VASP_eV": {"Ag and Ba_sv at 400 eV": -0.462, "Ag_pv and Ba_sv at 400 eV": -0.459, "Ag_sv_GW and Ba_sv_GW at 900 eV": -0.726}}]}, "notes_on_the_results": {"doubts": ["At 1.6 Å a coupled-cluster amplitude is over 0.25, so one determinant describes the pair poorly, and MP2 and CCSD(T) are less sure there."]}, "run_times": ["a free atom's levels in PySCF, in r²SCAN and then Hartree–Fock, to choose its frozen core, 2 runs (1 atoms): 4 to 6 s each on 16 vCPUs (AMD EPYC).", "all-electron runs of a free atom in PySCF: a search of its configurations in r²SCAN, and then LDA, PBE0, ωB97M-V, Hartree–Fock, MP2 and CCSD(T), 2 runs (1 atoms): 29 to 113 s each on 16 vCPUs (AMD EPYC).", "all-electron runs of the pair at each distance in PySCF: a search of its configurations in r²SCAN, and then LDA, PBE0, ωB97M-V, Hartree–Fock, MP2 and CCSD(T) (2 atoms): 9,102 s on 32 vCPUs (AMD EPYC).", "a search of the pair's configurations, in all-electron Hartree–Fock in PySCF (2 atoms): 2,492 s on 32 vCPUs (AMD EPYC).", "all-electron runs of a free atom in PySCF, from each high-spin filling of its s and d orbitals: r²SCAN, LDA, PBE0, ωB97M-V, Hartree–Fock, MP2 and CCSD(T) (1 atoms): 32 s on 16 vCPUs (Intel Xeon).", "all-electron r²SCAN single points without spin in PySCF, of the pair and its atoms (2 atoms): 227 s on 16 vCPUs (Intel Xeon)."]}